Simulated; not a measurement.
{"material": "amorphous B₀.₇La₀.₃O₁.₅ on 4H-SiC", "family": "amorphous insulators on GaN and silicon carbide", "design": {"channel": "4H-SiC", "host": "B", "guest": "La", "share": 0.3, "nitrogen": 0}, "what": "one cell of amorphous B₀.₇La₀.₃O₁.₅", "formula": "La14B32O69", "method": "Quenched from the melt with the learned potential PET-MAD, which also gave the vibrations, and relaxed with its cell in r²SCAN (our DFT code). The gap with vibrations is from one snapshot, so its difference from the gap at rest is noisy. A gap is at Γ. It passes over one filled level for every 20 anions, and up to as many empty ones that are spread over fewer than ten atoms. The optical permittivity is from r²SCAN in VASP.", "check_against_measurements": {"summary": "Barriers for holes were compared with 18 photoemission values from three groups, mostly of simple oxides on GaN. A change of insulator within one group's values was 0.63 eV off, against 1.03 eV for predicting no change, but among the metal oxides alone it was hardly better than predicting no change. Barriers for electrons failed the same check (1.6 eV off, no better than no change), and oxynitrides, the interface's own dipole and the other properties are unchecked.", "properties": {"barrier for holes": {"bar": "missed, with an error in a change of 0.63 eV, where 0.5 was allowed and predicting no change gives 1.03", "least_change_taken_as_resolved": "0.65 eV"}}, "failed": {"barrier for electrons": "an error in a change of 1.63 eV, against a bar of 0.50 and 1.60 for predicting no change"}}, "known_limit": "Against 12 measured cases on GaN and SiC, ten of this method's conduction edges were within about 0.8 eV, as often high as low. MgO's was about 3 eV too low, and that of an oxide of Al and Ti 1.5 eV too high. So a change in the barrier for electrons between insulators was no better than predicting none.", "caveats": ["By our own rule, a cell is partly crystallised if its cations' strongest Bragg peak is over half a perfect crystal's. Glassy ones have 0.15 to 0.4 of it, and some lie between.", "The hybrid's gaps of these glasses can miss those of real films by about 2 eV either way. Silica's is 9.9 eV against a measured 8.9 (Afanas'ev and Stesmans, 2000), and MgO's barriers on GaN are 2.3 eV for holes and 0.1 for electrons, against a measured 1.2 and 2.8 (Supardan and colleagues, 2019)."], "quench_ps": 13.8, "partly_crystallised": false, "density_g_cm3": 3.714, "optical_permittivity_zz": 2.874, "gap_ev": {"r2scan": 4.891, "hse06": 6.224, "dielectric_dependent_pbe0": 7.925, "dielectric_dependent_pbe0_with_vibrations": 7.61}, "cations": {"B": {"anions_around": 3.0, "median_bond_angstrom": 1.378}, "La": {"anions_around": 7.857, "median_bond_angstrom": 2.547}}, "largest_force_left_ev_angstrom": 0.063, "structure_from_learned_potential": {"lattice_angstrom": [[11.608, 0.0, 0.0], [0.0, 11.608, 0.0], [0.0, 0.0, 11.608]], "sites_fractional": [["O", 0.6926, 0.561, 0.9513], ["La", 0.6531, 0.7432, 0.6088], ["La", 0.1021, 0.056, 0.3705], ["O", 0.8805, 0.042, 0.3834], ["O", 0.0556, 0.8874, 0.4943], ["O", 0.6342, 0.1547, 0.166], ["O", 0.3495, 0.274, 0.9083], ["B", 0.4612, 0.1711, 0.6922], ["O", 0.452, 0.2407, 0.1421], ["O", 0.0354, 0.1452, 0.2108], ["O", 0.7731, 0.5908, 0.1358], ["O", 0.3043, 0.8177, 0.0378], ["O", 0.0377, 0.5068, 0.1201], ["O", 0.0891, 0.2237, 0.6707], ["O", 0.1434, 0.0276, 0.6904], ["B", 0.7131, 0.235, 0.1161], ["La", 0.9464, 0.7073, 0.1757], ["O", 0.6968, 0.9778, 0.3392], ["O", 0.9919, 0.2284, 0.493], ["La", 0.4573, 0.6968, 0.9464], ["B", 0.1169, 0.7101, 0.6834], ["B", 0.2911, 0.0036, 0.1932], ["B", 0.1258, 0.4469, 0.1671], ["La", 0.8636, 0.4229, 0.0313], ["B", 0.0918, 0.2991, 0.4598], ["O", 0.0855, 0.4132, 0.46], ["B", 0.6019, 0.3268, 0.7198], ["B", 0.814, 0.3702, 0.7516], ["B", 0.8738, 0.6581, 0.8508], ["O", 0.668, 0.1298, 0.5576], ["O", 0.7769, 0.299, 0.1904], ["O", 0.3169, 0.5849, 0.0394], ["O", 0.2259, 0.495, 0.2075], ["O", 0.9135, 0.1197, 0.6562], ["O", 0.3482, 0.0142, 0.0858], ["B", 0.375, 0.6728, 0.6867], ["O", 0.8712, 0.7758, 0.8352], ["O", 0.7907, 0.6036, 0.7787], ["O", 0.9384, 0.6049, 0.9293], ["La", 0.3016, 0.9136, 0.7261], ["O", 0.7244, 0.9454, 0.6586], ["B", 0.1604, 0.8437, 0.5178], ["O", 0.5064, 0.9179, 0.2841], ["O", 0.6312, 0.8025, 0.9936], ["B", 0.6527, 0.9068, 0.9729], ["O", 0.2404, 0.8965, 0.2208], ["O", 0.4764, 0.5995, 0.4729], ["O", 0.5666, 0.6455, 0.299], ["B", 0.3108, 0.5787, 0.1628], ["B", 0.3532, 0.9216, 0.0119], ["B", 0.2356, 0.7871, 0.1453], ["B", 0.5355, 0.2059, 0.2183], ["O", 0.3625, 0.564, 0.6366], ["O", 0.9415, 0.6643, 0.3854], ["O", 0.5305, 0.2226, 0.3322], ["B", 0.575, 0.5729, 0.3994], ["O", 0.1729, 0.7387, 0.5778], ["B", 0.0467, 0.2406, 0.1489], ["B", 0.5174, 0.587, 0.21], ["O", 0.4175, 0.5287, 0.2195], ["O", 0.5525, 0.3826, 0.6271], ["La", 0.5059, 0.1479, 0.9648], ["La", 0.748, 0.2128, 0.377], ["O", 0.8505, 0.3875, 0.6453], ["O", 0.3947, 0.4118, 0.5051], ["B", 0.6853, 0.5965, 0.8367], ["B", 0.698, 0.0393, 0.6082], ["O", 0.9255, 0.9598, 0.8753], ["O", 0.3004, 0.6989, 0.2119], ["O", 0.1151, 0.7955, 0.7655], ["O", 0.4163, 0.2308, 0.5987], ["O", 0.4266, 0.0699, 0.7277], ["La", 0.9131, 0.1555, 0.9001], ["O", 0.9853, 0.2645, 0.0523], ["B", 0.9925, 0.1925, 0.6091], ["O", 0.1832, 0.2367, 0.4209], ["La", 0.3283, 0.3075, 0.2962], ["O", 0.6683, 0.0113, 0.949], ["O", 0.8827, 0.3498, 0.8442], ["La", 0.3934, 0.793, 0.3804], ["O", 0.8863, 0.8331, 0.0356], ["O", 0.1899, 0.4206, 0.8968], ["O", 0.2591, 0.9014, 0.4902], ["La", 0.9513, 0.918, 0.6731], ["O", 0.2809, 0.093, 0.2639], ["B", 0.8118, 0.9531, 0.3597], ["O", 0.4147, 0.9285, 0.9136], ["O", 0.548, 0.2273, 0.7588], ["B", 0.267, 0.3447, 0.903], ["O", 0.8522, 0.7627, 0.5448], ["B", 0.1185, 0.131, 0.7454], ["O", 0.1278, 0.3272, 0.1848], ["O", 0.5872, 0.8463, 0.4549], ["O", 0.0699, 0.6066, 0.7019], ["O", 0.1066, 0.1417, 0.8587], ["O", 0.8506, 0.8394, 0.3479], ["B", 0.897, 0.8585, 0.925], ["B", 0.682, 0.5923, 0.068], ["B", 0.708, 0.4755, 0.4203], ["B", 0.5966, 0.9134, 0.3564], ["O", 0.6879, 0.5889, 0.4663], ["B", 0.4547, 0.3382, 0.5765], ["O", 0.5669, 0.596, 0.1015], ["O", 0.6006, 0.4534, 0.3715], ["La", 0.9504, 0.5219, 0.546], ["O", 0.1271, 0.7482, 0.1075], ["O", 0.693, 0.3673, 0.7765], ["O", 0.8012, 0.4116, 0.421], ["La", 0.1471, 0.6206, 0.9216], ["B", 0.4117, 0.5267, 0.5383], ["O", 0.3245, 0.6882, 0.7928], ["O", 0.5886, 0.6338, 0.7871], ["B", 0.8845, 0.7553, 0.4308], ["O", 0.7164, 0.2455, 0.0006], ["O", 0.4321, 0.7627, 0.6364]]}, "structure_after_r2scan": {"lattice_angstrom": [[11.763, -0.366, -0.509], [-0.366, 11.407, -0.165], [-0.509, -0.165, 11.348]], "sites_fractional": [["O", 0.6637, 0.5489, 0.9304], ["La", 0.6547, 0.7481, 0.5991], ["La", 0.0961, 0.0508, 0.3931], ["O", 0.8817, 0.0162, 0.4478], ["O", 0.0491, 0.8653, 0.4738], ["O", 0.6196, 0.1966, 0.2387], ["O", 0.3913, 0.3239, 0.8974], ["B", 0.5045, 0.1728, 0.7065], ["O", 0.43, 0.2181, 0.1499], ["O", 0.9631, 0.1605, 0.2692], ["O", 0.7497, 0.5705, 0.125], ["O", 0.2824, 0.8019, 0.0275], ["O", 0.0046, 0.4851, 0.114], ["O", 0.1223, 0.2447, 0.6958], ["O", 0.158, 0.0561, 0.6132], ["B", 0.6787, 0.2612, 0.1574], ["La", 0.9251, 0.7042, 0.1562], ["O", 0.7089, 0.9849, 0.3261], ["O", 0.0069, 0.2415, 0.5119], ["La", 0.4314, 0.6971, 0.934], ["B", 0.1182, 0.7172, 0.6827], ["B", 0.2419, 0.9924, 0.1742], ["B", 0.0937, 0.4323, 0.1692], ["La", 0.8212, 0.3931, 0.0198], ["B", 0.1066, 0.3091, 0.4691], ["O", 0.1033, 0.424, 0.4594], ["B", 0.6538, 0.3269, 0.7318], ["B", 0.8752, 0.3781, 0.7646], ["B", 0.8579, 0.6835, 0.8541], ["O", 0.6927, 0.1421, 0.5598], ["O", 0.7842, 0.3058, 0.2015], ["O", 0.2957, 0.5697, 0.0195], ["O", 0.2038, 0.4797, 0.1841], ["O", 0.942, 0.1451, 0.6857], ["O", 0.2872, 0.0094, 0.0651], ["B", 0.3827, 0.6932, 0.6549], ["O", 0.892, 0.7982, 0.8321], ["O", 0.7623, 0.6401, 0.7779], ["O", 0.905, 0.6189, 0.9392], ["La", 0.3104, 0.9322, 0.7055], ["O", 0.7375, 0.9532, 0.6592], ["B", 0.1465, 0.8125, 0.5008], ["O", 0.5077, 0.9262, 0.2656], ["O", 0.6179, 0.7972, 0.007], ["B", 0.6328, 0.908, 0.0113], ["O", 0.2219, 0.8778, 0.2111], ["O", 0.4871, 0.5972, 0.4597], ["O", 0.5604, 0.6357, 0.2797], ["B", 0.2949, 0.5638, 0.146], ["B", 0.3187, 0.9134, 0.0024], ["B", 0.2193, 0.7667, 0.1328], ["B", 0.5016, 0.2027, 0.2505], ["O", 0.3683, 0.576, 0.6142], ["O", 0.9321, 0.6616, 0.371], ["O", 0.4614, 0.2071, 0.3565], ["B", 0.5776, 0.568, 0.3841], ["O", 0.1409, 0.7049, 0.5616], ["B", 0.9929, 0.2309, 0.1817], ["B", 0.5021, 0.5688, 0.1907], ["O", 0.3993, 0.5112, 0.2033], ["O", 0.5991, 0.3853, 0.6404], ["La", 0.4833, 0.1441, 0.968], ["La", 0.8002, 0.2091, 0.386], ["O", 0.9063, 0.3976, 0.659], ["O", 0.4253, 0.4065, 0.5188], ["B", 0.6596, 0.6124, 0.8286], ["B", 0.7151, 0.0491, 0.61], ["O", 0.9731, 0.9851, 0.8799], ["O", 0.292, 0.684, 0.2006], ["O", 0.1244, 0.8291, 0.7288], ["O", 0.453, 0.2287, 0.6128], ["O", 0.4659, 0.0711, 0.7457], ["La", 0.0409, 0.1808, 0.8973], ["O", 0.9513, 0.2253, 0.066], ["B", 0.0152, 0.2155, 0.6308], ["O", 0.189, 0.2404, 0.4371], ["La", 0.306, 0.3022, 0.2888], ["O", 0.6395, 0.0179, 0.0091], ["O", 0.9493, 0.3701, 0.8648], ["La", 0.3976, 0.7957, 0.3685], ["O", 0.9061, 0.8627, 0.0368], ["O", 0.1889, 0.3495, 0.9444], ["O", 0.2491, 0.866, 0.4801], ["La", 0.9576, 0.9297, 0.6583], ["O", 0.2178, 0.0863, 0.2389], ["B", 0.8106, 0.9435, 0.3751], ["O", 0.3925, 0.9263, 0.9182], ["O", 0.5972, 0.2308, 0.7756], ["B", 0.2916, 0.3401, 0.9208], ["O", 0.8593, 0.7571, 0.5414], ["B", 0.1772, 0.1376, 0.705], ["O", 0.0836, 0.3192, 0.2115], ["O", 0.5989, 0.8542, 0.4375], ["O", 0.0751, 0.6196, 0.7328], ["O", 0.2257, 0.1089, 0.8113], ["O", 0.8369, 0.8318, 0.3417], ["B", 0.9267, 0.8862, 0.9263], ["B", 0.6561, 0.5712, 0.0518], ["B", 0.7068, 0.4758, 0.4163], ["B", 0.6032, 0.9224, 0.3386], ["O", 0.6907, 0.5938, 0.4546], ["B", 0.4934, 0.3383, 0.5879], ["O", 0.543, 0.5701, 0.0798], ["O", 0.5997, 0.4456, 0.3582], ["La", 0.9723, 0.5364, 0.5343], ["O", 0.1106, 0.7145, 0.0935], ["O", 0.7576, 0.3616, 0.7896], ["O", 0.7997, 0.4176, 0.4339], ["La", 0.1018, 0.5596, 0.9337], ["B", 0.4279, 0.5271, 0.5318], ["O", 0.3303, 0.7205, 0.7538], ["O", 0.5653, 0.6528, 0.7759], ["B", 0.8824, 0.7512, 0.4236], ["O", 0.6401, 0.278, 0.0437], ["O", 0.4409, 0.7799, 0.5998]]}, "run_times": ["r²SCAN and HSE06 on the channel's crystal in our DFT code (8 atoms): 8 s on 16 vCPUs (Intel Xeon).", "melt, quench and vibrations of the glass with PET-MAD, 6 runs (115 atoms): 2,564 to 2,788 s each on 4 vCPUs (AMD EPYC).", "r²SCAN relaxation of the glass in our DFT code, 6 runs (115 atoms): 233 to 749 s each on 16 vCPUs (AMD EPYC).", "levels of the glass in our DFT code, once with HSE06 and twice with dielectric-dependent PBE0, 6 runs (115 atoms): 263 to 948 s each on 16 vCPUs (AMD EPYC, Intel Xeon).", "melt and quench of the insulator on the channel with PET-MAD, 10 runs (290 atoms): 742 to 2,698 s each on 16 vCPUs (AMD EPYC, Intel Xeon).", "r²SCAN relaxation of the stack in our DFT code, 10 runs (386 atoms): 237 to 485 s each on 16 vCPUs (AMD EPYC, Intel Xeon)."]}